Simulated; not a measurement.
{"formula": "K7Ag3O8", "space_group": "P1", "property": "spin–orbit splittings at the band edges", "method": {"name": "r²SCAN with spin–orbit coupling", "program": "dft", "known_error": "In our tests on 11 semiconductors with no atom heavier than tellurium, r²SCAN's split-off energies were typically 5% under the measured ones (in Carrier and Wei, arXiv:cond-mat/0403409), while its gaps are usually too narrow, and its spin splittings have had only one test against measurement (Sakano et al., arXiv:1205.3005)."}, "notes": ["The bands, and so the gap, were made self-consistent with spin–orbit coupling, with no atom moved.", "Coordinates of k are in the reciprocal axes of the conventional cell.", "The remaining notes are on the crystal's structure and ground state.", "In our tests on oxides and fluorides of Cu or Ag that is beyond divalent, the gap in r²SCAN was typically 45 to 65% narrower than HSE06's, which may itself be too wide."], "caution": "The crystal's structure or ground state is in some doubt; see the notes after the results.", "structure": {"cell": {"a": 6.261, "b": 6.854, "c": 8.751, "alpha": 70.8, "beta": 73, "gamma": 88.18}, "sites": [["K", "1a", 0, 0, 0], ["K", "1a", 0.0158, 0.0366, 0.5741], ["K", "1a", 0.2075, 0.3104, 0.1587], ["K", "1a", 0.5269, 0.7653, 0.6764], ["K", "1a", 0.5481, 0.7897, 0.2323], ["K", "1a", 0.64, 0.2423, 0.3322], ["K", "1a", 0.8849, 0.5588, 0.9108], ["Ag", "1a", 0.0243, 0.6548, 0.3789], ["Ag", "1a", 0.2724, 0.4043, 0.6209], ["Ag", "1a", 0.5257, 0.1551, 0.8581], ["O", "1a", 0.1551, 0.6864, 0.5642], ["O", "1a", 0.2352, 0.4137, 0.4005], ["O", "1a", 0.3082, 0.3916, 0.8427], ["O", "1a", 0.3926, 0.1235, 0.6744], ["O", "1a", 0.6216, 0.2058, 0.0392], ["O", "1a", 0.7006, 0.9093, 0.8696], ["O", "1a", 0.8626, 0.911, 0.358], ["O", "1a", 0.9196, 0.5921, 0.2059]], "relaxed_in": "r²SCAN", "starting_structure": "a guess, made by putting other elements into another crystal's structure, and relaxing or resizing it with learned potentials"}, "values": {"r²SCAN_gap_without_the_coupling_eV": 1.47, "r²SCAN_gap_with_the_coupling_eV": 1.47, "valence_top_at": "near k = (0.44, 0.44, 0.5)", "conduction_bottom_at": "Γ", "valence_spin_splitting_meV": 1, "valence_spin_splitting_coefficient_α_eV_Å": "under 0.05", "conduction_spin_splitting_meV": 0, "conduction_spin_splitting_coefficient_α_eV_Å": "under 0.05"}, "ground_state": {"method": "r²SCAN", "program": "dft", "energy_above_hull_meV_per_atom": 0, "magnetic_order": "none"}, "notes_on_the_results": {"notes": ["Without the coupling, neither edge is a threefold level that lies clear of the other bands, so no split-off energy is given.", "Spins at the valence edge: the band's two branches lie 1.0 meV apart. The edge lies 0.082 Å⁻¹ from the zone-boundary point k = (0.5, 0.5, 0.5), where time reversal makes them meet, and under 1 meV higher than the band there. Near that point they have no splitting that is linear in k, or one with a coefficient under 0.05 eV Å. The fit gives about 0.015, which is too small to be resolved here.", "Spins at the conduction edge: the band's two branches lie within 1 meV of each other. Near Γ they have no splitting that is linear in k, or one with a coefficient under 0.05 eV Å. The fit gives about 0.013, which is too small to be resolved here.", "The remaining notes are on the crystal's structure and ground state.", "The crystal's relaxation moved far from the starting structure."]}, "run_times": {"this_property": ["r²SCAN+SOC single point with band energies (18 atoms, 36 k-points, with a search for the band edges over many further k-points): 1.9 min on 16 vCPUs (Intel Xeon)."]}}